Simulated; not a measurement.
{"material": "amorphous Sc₂O₃ on monolayer MoSe₂", "family": "amorphous insulators on monolayer channels", "design": {"channel": "MoSe2", "host": "Sc", "guest": null, "share": 0.5, "nitrogen": 0}, "what": "one periodic stack of amorphous Sc₂O₃ and monolayer MoSe₂, with two interfaces", "formula": "Mo12Sc50H8O79Se24", "method": "A stack is periodic, with one perfect trigonal prismatic sheet of 12 formula units between the two faces of a film of the insulator. The film was melted and quenched alone by the learned potential PET-MAD, with every mass set to 25 u, and four hydrogens on each face, which extra anions balance (two H₂O in an oxide). Restraints kept it within 21 Å, the anions apart, and each hydrogen on an anion near its face. That potential, with D3's dispersion, laid the sheet on the film and set the stack's height. Then r²SCAN+rVV10 relaxed its atoms for up to about eight steps at Γ, and r²SCAN at one other k-point lined up the sheet and the film's middle by the potentials at their atoms. The insulator's edges are medians over 6 cells of the glass alone, which PET-MAD quenched and r²SCAN relaxed. They are from PBE0 with 1/ε∞ of exact exchange, in one snapshot of PET-MAD's zero-point and 300 K vibrations. The sheet is cut from the 2H crystal, as r²SCAN+rVV10 relaxes that. Its edges are the free sheet's in HSE06, each moved as spin–orbit coupling moves r²SCAN's. The code is our DFT code, but for the crystal, the spin–orbit shifts and the glass's ε∞, which are VASP's.", "check_against_measurements": {"summary": "This method failed its check, against 20 barriers for holes by photoemission on MoS₂ and WS₂ of one or more layers. A change of insulator was 1.31 eV off (root mean square), where 0.5 was allowed and predicting no change gives 1.28. The values were 1.0 eV off, and the worst, one each of TiO₂ and ZnO, 2.5 eV. Three changes of channel on silica were 0.95 eV off, against 0.57. Six conduction edges by internal photoemission were from 0.4 eV too low to 1.4 eV too high. These figures are from before hydrogen was tethered to the anions in the melt. The channel's gap, which the barrier for electrons subtracts, is unchecked, as are the density, the permittivity and the bonds.", "properties": {}}, "caveats": ["The barriers rest on the dipoles of the film's faces, which the potential and the assumed amount of hydrogen set, and the standard errors leave that out. The potential feels no long-range field, and nothing keeps a film unpolarised. So a stack's barriers are for the film's middle, between faces whose own can differ by 2 eV. An insulator that is grown on a sheet may meet it quite differently, and its screening of the sheet's gap isn't included.", "A stack has a gap if r²SCAN gives it over 0.3 eV at its one k-point. The others are averaged in, and the mean is unsound if they are the majority.", "By our own rule, a cell is partly crystallised if its cations' strongest Bragg peak is over half a perfect crystal's. Glassy ones have 0.15 to 0.4 of it, and some lie between.", "The hybrid's gaps of these glasses can miss those of real films by about 2 eV either way. Silica's is 9.9 eV against a measured 8.9 (Afanas'ev and Stesmans, 2000).", "The quick quench leaves defects in some films, such as molecules of water, or silicon with under four anions."], "this_stack": {"electron_barrier_ev": 1.87, "hole_barrier_ev": 2.108, "r2scan_gap_at_one_k_point_ev": 1.989}, "mean_of_all_stacks": {"electron_barrier_ev": 2.256, "hole_barrier_ev": 1.722, "percent_with_a_gap": 100.0}, "partly_crystallised": false, "strongest_bragg_peak_of_the_cations": 0.205, "closest_pair_across_without_hydrogen": {"atoms": "Se–O", "angstrom": 2.97}, "hydrogens_on_no_anion": 0, "quench_ps": 13.8, "structure_from_learned_potential": {"lattice_angstrom": [[11.46, 0.0, 0.0], [-5.73, 9.924, 0.0], [0.0, 0.0, 24.282]], "sites_fractional": [["Mo", 0.1438, 0.6622, 0.0704], ["Se", 0.8104, 0.3293, 0.0022], ["Se", 0.8107, 0.3302, 0.1385], ["Mo", 0.3115, 0.9961, 0.0711], ["Se", 0.9774, 0.6628, 0.0023], ["Se", 0.9769, 0.6615, 0.1385], ["Mo", 0.1449, 0.1631, 0.071], ["Se", 0.812, 0.8297, 0.0025], ["Se", 0.8102, 0.8287, 0.1375], ["Mo", 0.3076, 0.4932, 0.0697], ["Se", 0.9783, 0.1625, 0.0027], ["Se", 0.9773, 0.1638, 0.1384], ["Mo", 0.4769, 0.8302, 0.0697], ["Se", 0.1428, 0.4953, 0.0015], ["Se", 0.1432, 0.4956, 0.1387], ["Mo", 0.4771, 0.3289, 0.071], ["Se", 0.1445, 0.9957, 0.0033], ["Se", 0.1449, 0.9967, 0.1389], ["Mo", 0.6434, 0.6608, 0.0697], ["Se", 0.3109, 0.3283, 0.0028], ["Se", 0.3102, 0.3299, 0.1393], ["Mo", 0.8108, 0.997, 0.0706], ["Se", 0.4764, 0.6618, 0.0017], ["Se", 0.4732, 0.6591, 0.1352], ["Mo", 0.6439, 0.1633, 0.0706], ["Se", 0.3102, 0.8297, 0.0021], ["Se", 0.3112, 0.8285, 0.1385], ["Mo", 0.8102, 0.4957, 0.0704], ["Se", 0.4769, 0.1627, 0.0026], ["Se", 0.4779, 0.1629, 0.1393], ["Mo", 0.9788, 0.8288, 0.0711], ["Se", 0.6432, 0.4944, 0.0019], ["Se", 0.6436, 0.4961, 0.1385], ["Mo", 0.9771, 0.3299, 0.0704], ["Se", 0.6448, 0.997, 0.0021], ["Se", 0.6435, 0.9964, 0.1381], ["Sc", 0.3165, 0.817, 0.529], ["O", 0.1354, 0.8038, 0.4967], ["Sc", 0.7268, 0.6991, 0.7661], ["O", 0.4673, 0.6966, 0.6167], ["Sc", 0.0273, 0.8078, 0.7159], ["Sc", 0.1394, 0.1312, 0.4023], ["Sc", 0.1788, 0.271, 0.8374], ["Sc", 0.0977, 0.4606, 0.5305], ["O", 0.8208, 0.9782, 0.5454], ["O", 0.0438, 0.3003, 0.4811], ["O", 0.6475, 0.6571, 0.5658], ["O", 0.5709, 0.0114, 0.7221], ["Sc", 0.8186, 0.5227, 0.6689], ["O", 0.9165, 0.3152, 0.5673], ["O", 0.344, 0.5669, 0.2868], ["O", 0.12, 0.3783, 0.7768], ["O", 0.6138, 0.6541, 0.3309], ["O", 0.9801, 0.5343, 0.4854], ["O", 0.1012, 0.439, 0.6746], ["Sc", 0.9646, 0.1422, 0.2966], ["O", 0.5574, 0.5915, 0.7168], ["O", 0.4912, 0.1004, 0.3926], ["Sc", 0.1193, 0.2551, 0.7143], ["O", 0.2661, 0.6196, 0.4966], ["O", 0.7885, 0.6193, 0.4821], ["O", 0.6211, 0.8098, 0.2376], ["O", 0.4053, 0.8972, 0.6075], ["O", 0.0012, 0.62, 0.6988], ["O", 0.1249, 0.8305, 0.2528], ["Sc", 0.6373, 0.4831, 0.5401], ["O", 0.2522, 0.3467, 0.3955], ["O", 0.0244, 0.9639, 0.4616], ["O", 0.2098, 0.5648, 0.3913], ["Sc", 0.2759, 0.1087, 0.7201], ["O", 0.2476, 0.4624, 0.5807], ["O", 0.3744, 0.4241, 0.8262], ["O", 0.503, 0.8133, 0.5146], ["Sc", 0.3965, 0.3736, 0.4507], ["Sc", 0.7736, 0.4535, 0.8016], ["Sc", 0.8728, 0.3664, 0.3057], ["O", 0.0866, 0.7274, 0.3703], ["Sc", 0.7301, 0.9876, 0.7249], ["Sc", 0.2891, 0.379, 0.3131], ["O", 0.6509, 0.5321, 0.8161], ["Sc", 0.6366, 0.6962, 0.6485], ["O", 0.4482, 0.2269, 0.7631], ["O", 0.7795, 0.9712, 0.3136], ["Sc", 0.9333, 0.2833, 0.6476], ["O", 0.684, 0.4266, 0.7281], ["O", 0.6553, 0.1041, 0.5572], ["Sc", 0.7567, 0.9714, 0.3937], ["Sc", 0.66, 0.6298, 0.4082], ["O", 0.0586, 0.9846, 0.6843], ["Sc", 0.8596, 0.1545, 0.5115], ["Sc", 0.9511, 0.978, 0.621], ["O", 0.491, 0.5892, 0.4553], ["Sc", 0.2608, 0.2893, 0.5984], ["Sc", 0.9867, 0.6688, 0.5472], ["O", 0.3309, 0.8326, 0.4342], ["O", 0.0745, 0.3602, 0.313], ["O", 0.9541, 0.8558, 0.3235], ["Sc", 0.4943, 0.4197, 0.7617], ["O", 0.839, 0.2056, 0.2587], ["Sc", 0.3806, 0.9039, 0.6942], ["O", 0.6841, 0.3211, 0.4893], ["O", 0.8996, 0.1772, 0.724], ["Sc", 0.1921, 0.5948, 0.3104], ["Sc", 0.8054, 0.4639, 0.4333], ["O", 0.3604, 0.0717, 0.2932], ["O", 0.7283, 0.8651, 0.7771], ["Sc", 0.4247, 0.1086, 0.5913], ["Sc", 0.3234, 0.9236, 0.3628], ["O", 0.1791, 0.9872, 0.3726], ["O", 0.345, 0.7935, 0.3122], ["Sc", 0.193, 0.0087, 0.5066], ["O", 0.0452, 0.1868, 0.6253], ["O", 0.2856, 0.6988, 0.7088], ["O", 0.4546, 0.3691, 0.298], ["O", 0.9247, 0.7439, 0.7898], ["Sc", 0.1139, 0.5508, 0.7424], ["O", 0.9789, 0.0094, 0.243], ["Sc", 0.7317, 0.3041, 0.5747], ["Sc", 0.655, 0.5178, 0.2988], ["O", 0.9781, 0.222, 0.862], ["Sc", 0.9608, 0.6833, 0.2964], ["Sc", 0.5058, 0.2477, 0.3424], ["O", 0.1418, 0.6489, 0.5823], ["O", 0.7287, 0.0903, 0.4496], ["O", 0.1623, 0.1771, 0.3124], ["O", 0.4272, 0.4113, 0.5354], ["O", 0.2462, 0.1085, 0.5795], ["O", 0.4251, 0.1007, 0.6727], ["O", 0.2982, 0.2947, 0.678], ["O", 0.9617, 0.4825, 0.8], ["Sc", 0.1392, 0.6655, 0.4363], ["O", 0.8158, 0.705, 0.6844], ["Sc", 0.5043, 0.7507, 0.3064], ["O", 0.7348, 0.9068, 0.6491], ["Sc", 0.5994, 0.2118, 0.7247], ["O", 0.5611, 0.4062, 0.407], ["O", 0.558, 0.832, 0.3828], ["Sc", 0.4382, 0.5993, 0.5409], ["Sc", 0.598, 0.9129, 0.5822], ["Sc", 0.9139, 0.2864, 0.7979], ["O", 0.2797, 0.1771, 0.4614], ["O", 0.3893, 0.0235, 0.5141], ["O", 0.6857, 0.35, 0.3081], ["O", 0.9001, 0.3867, 0.3877], ["Sc", 0.9836, 0.8233, 0.4002], ["O", 0.7879, 0.8245, 0.4265], ["O", 0.9649, 0.1393, 0.3846], ["Sc", 0.5706, 0.1171, 0.4677], ["O", 0.2253, 0.91, 0.7324], ["O", 0.8111, 0.5191, 0.5853], ["O", 0.006, 0.5436, 0.2762], ["O", 0.7986, 0.6545, 0.252], ["O", 0.5588, 0.3037, 0.5874], ["Sc", 0.8326, 0.8249, 0.5095], ["Sc", 0.2611, 0.6126, 0.6349], ["O", 0.1899, 0.1679, 0.8985], ["O", 0.7238, 0.2598, 0.7947], ["O", 0.1688, 0.1672, 0.7719], ["Sc", 0.1335, 0.0007, 0.2864], ["Sc", 0.8102, 0.8435, 0.2667], ["O", 0.9657, 0.8405, 0.5682], ["Sc", 0.4169, 0.7157, 0.4342], ["Sc", 0.0604, 0.352, 0.3992], ["O", 0.8134, 0.6017, 0.3687], ["O", 0.7713, 0.3077, 0.6594], ["H", 0.5748, 0.7442, 0.2088], ["H", 0.7524, 0.1309, 0.2489], ["H", 0.1877, 0.8162, 0.2317], ["H", 0.3984, 0.061, 0.2594], ["H", 0.4409, 0.4721, 0.8543], ["H", 0.9359, 0.1587, 0.8916], ["H", 0.2588, 0.1449, 0.9039], ["H", 0.9637, 0.7919, 0.8235]]}, "structure_after_r2scan": {"lattice_angstrom": [[11.46, 0.0, 0.0], [-5.73, 9.924, 0.0], [0.0, 0.0, 24.282]], "sites_fractional": [["Mo", 0.1281, 0.6556, 0.0675], ["Se", 0.7946, 0.3235, 0.9987], ["Se", 0.7945, 0.3233, 0.136], ["Mo", 0.2947, 0.9892, 0.0676], ["Se", 0.9618, 0.6565, 0.9992], ["Se", 0.962, 0.6551, 0.1363], ["Mo", 0.1287, 0.1558, 0.0678], ["Se", 0.796, 0.823, 0.9996], ["Se", 0.7964, 0.8231, 0.1354], ["Mo", 0.2923, 0.4875, 0.0674], ["Se", 0.9618, 0.1555, 0.9997], ["Se", 0.9619, 0.1574, 0.1359], ["Mo", 0.462, 0.8239, 0.067], ["Se", 0.1273, 0.489, 0.9987], ["Se", 0.1267, 0.4886, 0.1364], ["Mo", 0.4609, 0.3234, 0.0679], ["Se", 0.1279, 0.989, 0.9994], ["Se", 0.1301, 0.9904, 0.1364], ["Mo", 0.6283, 0.6553, 0.0675], ["Se", 0.2943, 0.3228, 0.9995], ["Se", 0.2939, 0.3225, 0.1368], ["Mo", 0.7947, 0.9899, 0.0679], ["Se", 0.4609, 0.6551, 0.999], ["Se", 0.4581, 0.6536, 0.1338], ["Mo", 0.6283, 0.1568, 0.0672], ["Se", 0.2945, 0.8228, 0.999], ["Se", 0.2955, 0.8225, 0.1359], ["Mo", 0.7944, 0.4897, 0.0676], ["Se", 0.4607, 0.1567, 0.9992], ["Se", 0.4617, 0.1563, 0.1361], ["Mo", 0.9632, 0.8228, 0.0682], ["Se", 0.6275, 0.4891, 0.999], ["Se", 0.6277, 0.4892, 0.1365], ["Mo", 0.9609, 0.3232, 0.0673], ["Se", 0.629, 0.9903, 0.9988], ["Se", 0.628, 0.991, 0.1359], ["Sc", 0.3222, 0.8193, 0.5301], ["O", 0.1416, 0.8061, 0.4985], ["Sc", 0.7296, 0.6987, 0.7668], ["O", 0.4727, 0.6991, 0.6169], ["Sc", 0.0304, 0.8071, 0.7173], ["Sc", 0.1419, 0.1324, 0.4031], ["Sc", 0.1832, 0.2711, 0.8386], ["Sc", 0.1019, 0.4633, 0.5314], ["O", 0.8231, 0.9789, 0.5465], ["O", 0.0475, 0.3025, 0.4817], ["O", 0.6537, 0.6611, 0.5655], ["O", 0.5773, 0.0146, 0.7227], ["Sc", 0.8228, 0.5242, 0.6697], ["O", 0.9224, 0.3177, 0.5687], ["O", 0.3488, 0.5699, 0.2887], ["O", 0.1253, 0.3815, 0.7786], ["O", 0.6185, 0.6595, 0.3304], ["O", 0.9846, 0.537, 0.4867], ["O", 0.107, 0.4408, 0.6763], ["Sc", 0.9678, 0.1437, 0.2969], ["O", 0.5622, 0.5939, 0.7169], ["O", 0.4942, 0.1039, 0.3941], ["Sc", 0.1249, 0.26, 0.7156], ["O", 0.2714, 0.6224, 0.4976], ["O", 0.7934, 0.6221, 0.482], ["O", 0.6214, 0.8089, 0.2358], ["O", 0.4121, 0.9002, 0.6083], ["O", 0.0066, 0.6217, 0.6987], ["O", 0.1325, 0.8332, 0.2544], ["Sc", 0.6422, 0.4842, 0.5403], ["O", 0.2552, 0.3485, 0.396], ["O", 0.0279, 0.9648, 0.4626], ["O", 0.2137, 0.5678, 0.3925], ["Sc", 0.279, 0.109, 0.721], ["O", 0.2515, 0.4639, 0.5815], ["O", 0.3778, 0.4249, 0.8261], ["O", 0.5079, 0.8162, 0.5148], ["Sc", 0.3995, 0.3763, 0.4513], ["Sc", 0.7793, 0.4592, 0.8025], ["Sc", 0.8755, 0.3684, 0.3062], ["O", 0.0839, 0.7263, 0.3723], ["Sc", 0.737, 0.991, 0.7256], ["Sc", 0.2918, 0.3803, 0.3137], ["O", 0.6514, 0.5317, 0.8169], ["Sc", 0.6427, 0.6997, 0.6489], ["O", 0.4528, 0.2278, 0.7636], ["O", 0.7808, 0.9722, 0.313], ["Sc", 0.9384, 0.2858, 0.649], ["O", 0.6874, 0.4298, 0.7289], ["O", 0.6609, 0.1074, 0.557], ["Sc", 0.7588, 0.9729, 0.3936], ["Sc", 0.6624, 0.6323, 0.4077], ["O", 0.062, 0.9837, 0.6851], ["Sc", 0.8626, 0.1555, 0.5125], ["Sc", 0.9555, 0.9794, 0.6218], ["O", 0.4943, 0.5913, 0.4555], ["Sc", 0.2632, 0.2903, 0.5994], ["Sc", 0.9926, 0.6717, 0.5486], ["O", 0.3344, 0.835, 0.4348], ["O", 0.0794, 0.363, 0.3138], ["O", 0.9563, 0.8593, 0.3234], ["Sc", 0.4974, 0.4203, 0.7616], ["O", 0.8402, 0.2055, 0.2604], ["Sc", 0.3864, 0.9069, 0.695], ["O", 0.6891, 0.3248, 0.49], ["O", 0.9055, 0.1815, 0.7252], ["Sc", 0.1947, 0.5949, 0.3112], ["Sc", 0.8101, 0.4679, 0.4337], ["O", 0.3643, 0.0755, 0.2942], ["O", 0.7382, 0.8681, 0.7766], ["Sc", 0.4292, 0.111, 0.5924], ["Sc", 0.3284, 0.9284, 0.3642], ["O", 0.1819, 0.9877, 0.3735], ["O", 0.3439, 0.7956, 0.3116], ["Sc", 0.1987, 0.0112, 0.5068], ["O", 0.0505, 0.1892, 0.6269], ["O", 0.2915, 0.7012, 0.7095], ["O", 0.4584, 0.3718, 0.2997], ["O", 0.9235, 0.7298, 0.7909], ["Sc", 0.1203, 0.5537, 0.744], ["O", 0.9825, 0.0114, 0.2428], ["Sc", 0.7381, 0.3075, 0.5753], ["Sc", 0.6587, 0.5211, 0.2988], ["O", 0.9845, 0.224, 0.8634], ["Sc", 0.9644, 0.6862, 0.2969], ["Sc", 0.5106, 0.2521, 0.3436], ["O", 0.1475, 0.6509, 0.5834], ["O", 0.7333, 0.0925, 0.4503], ["O", 0.1651, 0.1781, 0.3136], ["O", 0.432, 0.414, 0.5362], ["O", 0.2507, 0.1109, 0.58], ["O", 0.4288, 0.1021, 0.6736], ["O", 0.3029, 0.2961, 0.6789], ["O", 0.9671, 0.4859, 0.8004], ["Sc", 0.1429, 0.6688, 0.4374], ["O", 0.82, 0.7067, 0.6852], ["Sc", 0.5078, 0.7554, 0.3059], ["O", 0.7403, 0.9101, 0.6501], ["Sc", 0.605, 0.2147, 0.7256], ["O", 0.5648, 0.4088, 0.4081], ["O", 0.5595, 0.8353, 0.3827], ["Sc", 0.4423, 0.6012, 0.5413], ["Sc", 0.6036, 0.9149, 0.5825], ["Sc", 0.9195, 0.2904, 0.7996], ["O", 0.2832, 0.1793, 0.4617], ["O", 0.3945, 0.0257, 0.515], ["O", 0.6907, 0.3548, 0.3098], ["O", 0.905, 0.3901, 0.3883], ["Sc", 0.9847, 0.8255, 0.4003], ["O", 0.7905, 0.8269, 0.4271], ["O", 0.9671, 0.1406, 0.3847], ["Sc", 0.5752, 0.1191, 0.4688], ["O", 0.2287, 0.911, 0.7332], ["O", 0.8158, 0.5211, 0.5857], ["O", 0.009, 0.546, 0.2778], ["O", 0.8028, 0.6577, 0.2517], ["O", 0.5644, 0.3063, 0.5884], ["Sc", 0.8341, 0.824, 0.5105], ["Sc", 0.2661, 0.6138, 0.636], ["O", 0.204, 0.1637, 0.896], ["O", 0.7305, 0.2652, 0.795], ["O", 0.1725, 0.1692, 0.7725], ["Sc", 0.1363, 0.0026, 0.2864], ["Sc", 0.8121, 0.8447, 0.2658], ["O", 0.9683, 0.8412, 0.5691], ["Sc", 0.4185, 0.7159, 0.4339], ["Sc", 0.0633, 0.3533, 0.3999], ["O", 0.8136, 0.604, 0.3681], ["O", 0.7757, 0.3101, 0.6602], ["H", 0.5729, 0.7399, 0.2084], ["H", 0.7542, 0.1267, 0.2532], ["H", 0.2115, 0.8241, 0.2504], ["H", 0.4046, 0.0673, 0.2606], ["H", 0.4447, 0.4685, 0.8545], ["H", 0.9427, 0.1631, 0.8938], ["H", 0.2567, 0.1205, 0.8914], ["H", 0.9603, 0.7725, 0.8257]]}, "definitions": "The barrier for holes is the channel's valence edge less the insulator's, and that for electrons is the insulator's conduction edge less the channel's. By our own rule, the glass's valence edge passes over one filled level for every 20 anions, which in oxides usually puts it 0.2 to 0.7 eV under the highest, and with nitrogen can put it further. Its conduction edge passes over up to as many empty levels that are spread over fewer than ten atoms.", "run_times": ["r²SCAN and HSE06 on the channel in our DFT code, 2 runs (3 to 12 atoms): 10 to 58 s each on 16 vCPUs (AMD EPYC).", "melt, quench and vibrations of the glass with PET-MAD, 6 runs (105 atoms): 959 to 2,937 s each on 4 vCPUs (AMD EPYC, Intel Xeon).", "r²SCAN relaxation of the glass in our DFT code, 6 runs (105 atoms): 75 to 466 s each on 16 vCPUs (AMD EPYC, Intel Xeon).", "levels of the glass in our DFT code, once with HSE06 and twice with dielectric-dependent PBE0, 6 runs (105 atoms): 253 to 497 s each on 16 vCPUs (AMD EPYC).", "melt and quench of the film with PET-MAD, 16 runs (137 atoms): 1,564 to 3,142 s each on 4 vCPUs (AMD EPYC).", "relaxation of the sheet on the film with PET-MAD and D3, 16 runs (173 atoms): 269 to 439 s each on 4 vCPUs (AMD EPYC, Intel Xeon).", "r²SCAN+rVV10 relaxation of the stack in our DFT code, 16 runs (173 atoms): 77 to 180 s each on 16 vCPUs (AMD EPYC, Intel Xeon)."]}